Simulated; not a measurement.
{"formula": "Co3Mn2Cr3O16", "space_group": "Cm", "property": "Bader charges", "method": {"name": "r²SCAN+U (U = 2.3 eV on Co, 1.7 eV on Mn and 1 eV on Cr), with Bader's analysis of the density", "program": "our DFT code", "known_error": "In our tests on over 100 crystals, our DFT code's and VASP's mean charges of an element differed by 0.01 e in the median, and by about 0.3 e at most, in perchlorates, where our DFT code's match a calculation with all the electrons."}, "notes": ["Sites are numbered by element in the order of the structure's list, and are given only where an element's atoms differ by 0.05 e or more.", "A Bader charge is not an oxidation state: in a salt it's usually smaller, and in an alloy it also counts how the atoms share the space.", "Our own script averages the atoms' charges, and gives any maximum of the density on a bond between two like atoms of a non-metal or metalloid to those atoms.", "The remaining notes are on the crystal's structure and ground state.", "In our tests on oxides, the gap in r²SCAN with a U missed measured ones by 0.5 eV on average, and was about as often too wide as too narrow.", "r²SCAN+U can choose the wrong magnetic order, or give one to a crystal that really has none."], "values": {"mean_charges_e": {"Co": 1.68, "Mn": 2.02, "Cr": 2.06, "O": -0.95}, "charges_of_unlike_sites_e": {"O1": -0.96, "O2": -0.99, "O3": -0.92, "O4": -1.05, "O5": -0.92, "O6": -0.87, "O7": -0.97, "O8": -1.0, "O9": -0.99, "O10": -0.99, "O11": -0.91, "O12": -0.91}, "mean_basin_volumes_Å3": {"Co": 6.8, "Mn": 6.8, "Cr": 6.8, "O": 11.6}}, "structure": {"cell": {"a": 9.785, "b": 5.669, "c": 8.665, "beta": 89.92}, "sites": [["Co", "2a", 0, 0, 0], ["Co", "4b", 0.0853, 0.2526, 0.5039], ["Mn", "2a", 0.5057, 0, 0.2346], ["Mn", "2a", 0.84, 0, 0.7307], ["Cr", "2a", 0.3328, 0, 0.5122], ["Cr", "4b", 0.251, 0.248, 0.0103], ["O", "2a", 0.007, 0, 0.6119], ["O", "2a", 0.1656, 0, 0.896], ["O", "2a", 0.1654, 0, 0.3962], ["O", "2a", 0.3455, 0, 0.1052], ["O", "2a", 0.508, 0, 0.6145], ["O", "2a", 0.6515, 0, 0.3757], ["O", "2a", 0.6968, 0, 0.8747], ["O", "2a", 0.8432, 0, 0.1172], ["O", "4b", 0.0893, 0.2544, 0.1108], ["O", "4b", 0.2564, 0.2511, 0.6091], ["O", "4b", 0.4119, 0.2822, 0.8714], ["O", "4b", 0.4324, 0.218, 0.3745]], "relaxed_in": "r²SCAN+U (U = 2.3 eV on Co, 1.7 eV on Mn and 1 eV on Cr)", "starting_structure": "a calculated one from the Materials Project"}, "ground_state": {"method": "r²SCAN+U", "program": "our DFT code", "energy_above_hull_meV_per_atom": 175, "magnetic_order": "ferromagnetic"}, "run_times": {"this_property": ["Our DFT code, r²SCAN+U single point with Bader charges (24 atoms, 196 k-points, spin-polarised): 2.0 min on 16 vCPUs (AMD EPYC)."]}}